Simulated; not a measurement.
{"formula": "MnPt9Ge2", "space_group": "P4/mmm", "property": "relaxed structure and formation energy", "method": {"name": "r²SCAN", "program": "our DFT code", "known_error": "On magnetic metals in our tests, it missed measured formation enthalpies by 0.08 eV per atom and volumes by 2% on average. Its competing phases and elements may have used any of our builds. Put on one zero, their energies agreed within 0.13 meV per atom in nine of ten, but about one magnetic run in fifty ended in another state."}, "notes": ["A learned potential took the relaxation's first steps, and DFT finished it. No distortion of lower symmetry was looked for, except any that an order of spins or orbitals brings, so the crystal may be unstable against one.", "The values with spin–orbit coupling rest on a further run, with no atom moved and the spins started along c. All the others leave it out. In our tests on six compounds, our DFT code and VASP differed by 0.01 eV per atom on average in the coupling's effect on the formation energy.", "The hull is built from a list of measured and predicted phases of these elements, in the same method. Most of those were relaxed by a learned potential and then loosely by DFT, which in a few left the potential's cell as it was.", "In our tests the cohesive energies of 22 transition metals missed by 0.4 eV per atom on average, and a compound carries its elements' errors in proportion.", "The states at the Fermi level are averaged over about 0.1 eV.", "A label such as Pt1 counts that element's sites, in the structure's order.", "The formation energy is relative to antiferromagnetic δ-Mn (lower in r²SCAN than its usual form), fcc Pt and diamond Ge.", "Our list of phases has no other structure of this formula, so none was compared.", "r²SCAN can give a metal moments that are too large, or that the real one lacks, and can choose the wrong order."], "values": {"formation_energy_eV_per_atom": -0.327, "energy_above_hull_meV_per_atom": 65, "cohesive_energy_eV_per_atom": 5.5, "band_gap_eV": 0.0, "states_at_fermi_level_per_eV_per_atom": 0.57, "unenhanced_sommerfeld_coefficient_mJ_per_K2_per_mol_of_atoms": 1.34, "density_g_per_cm3": 17.89, "volume_Å3_per_atom": 15.13, "magnetic_order": "antiferromagnetic", "kind_of_order_is_decided_in_this_method": true, "net_moment_μB_per_formula_unit": 0.0, "formation_energy_with_spin_orbit_eV_per_atom": -0.299, "band_gap_with_spin_orbit_eV": 0.0, "states_at_fermi_level_with_spin_orbit_per_eV_per_atom": 0.49, "dimensions_of_bonding": 3, "is_polar": false, "nearest_neighbours_Å": {"Pt–Ge": 2.72, "Pt–Pt": 2.76, "Mn–Pt": 2.77}, "neighbours": {"Mn": "12 Pt (4 at 2.77 and 8 at 2.78 Å) [cuboctahedron]", "Pt1": "4 Mn at 2.77 Å and 8 Pt at 2.78 Å [cuboctahedron]", "Pt2": "8 Pt (4 at 2.76 and 4 at 2.77 Å) and 4 Ge at 2.85 Å [cuboctahedron]", "Pt3": "8 Pt (4 at 2.76 and 4 at 2.80 Å) and 4 Ge at 2.77 Å [cuboctahedron]", "Pt4": "2 Ge at 2.72 Å, 8 Pt (4 at 2.77, 2 at 2.78 and 2 at 2.80 Å) and 2 Mn at 2.78 Å [cuboctahedron]", "Ge": "12 Pt (4 at 2.72, 4 at 2.77 and 4 at 2.85 Å) [cuboctahedron]"}, "shortest_distances_of_other_pairs_Å": {"Mn–Ge": 3.85, "Mn–Mn": 3.92, "Ge–Ge": 3.92}, "lowest_mixture_of_other_formulas": [{"formula": "Pt2Ge", "space_group": "I4/mmm", "share_of_atoms": 0.5, "formation_energy_eV_per_atom": -0.428, "structure_is_by_analogy": true}, {"formula": "MnPt5", "space_group": "Cmmm", "share_of_atoms": 0.5, "formation_energy_eV_per_atom": -0.357, "structure_is_from": "Alexandria"}], "energy_above_that_mixture_meV_per_atom": 65}, "structure": {"cell": {"a": 3.917, "c": 11.832}, "sites": [["Mn", "1a", 0, 0, 0], ["Pt", "1c", 0.5, 0.5, 0], ["Pt", "2e", 0, 0.5, 0.5], ["Pt", "2h", 0.5, 0.5, 0.3352], ["Pt", "4i", 0, 0.5, 0.1662], ["Ge", "2g", 0, 0, 0.3253]], "relaxed_in": "r²SCAN", "before_relaxation": {"source": "a calculated one from the Alexandria database", "space_group": "P4/mmm", "cell": {"a": 3.948, "c": 11.937}, "sites": [["Mn", "1a", 0, 0, 0], ["Pt", "1c", 0.5, 0.5, 0], ["Pt", "2e", 0, 0.5, 0.5], ["Pt", "2h", 0.5, 0.5, 0.3347], ["Pt", "4i", 0, 0.5, 0.1651], ["Ge", "2g", 0, 0, 0.3258]]}}, "run_times": {"relaxation_and_ground_state": ["The learned potential PET-OMat, first guess at the structure, which DFT may not use (12 atoms): 12 s on 4 vCPUs (AMD EPYC).", "Our DFT code, r²SCAN single point, 2 runs (12 atoms, spin-polarised): 19 s (50 k-points) and 27 s (256 k-points, light settings) on 4 vCPUs (Intel Xeon).", "Our DFT code, r²SCAN single point, 8 runs (spin-polarised): from 9 s (12 atoms, 486 k-points) to 34 s (24 atoms, 300 k-points) on 16 vCPUs (AMD EPYC), summing to 2.2 min.", "Our DFT code, r²SCAN relaxation (12 atoms, 196 k-points, spin-polarised, 5 steps): 16 s on 16 vCPUs (AMD EPYC).", "Our DFT code, r²SCAN single point with band energies (24 atoms, 300 k-points, bands at 120 k-points, spin-polarised): 62 s on 16 vCPUs (AMD EPYC).", "Our DFT code, r²SCAN single point with density of states (24 atoms, 48 k-points, 384-point k-mesh for the density of states, spin-polarised): 26 s on 16 vCPUs (AMD EPYC).", "Our DFT code, r²SCAN+SOC single point with density of states (24 atoms, 48 k-points, 384-point k-mesh for the density of states): 5.9 min on 16 vCPUs (Intel Xeon).", "Together these used 2.7 vCPU-hours."]}}